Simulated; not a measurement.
{"material": "HfO2 with Lu on 6.25% of the cation sites and compensating vacancies on 1.56% of the O sites, as a (001) film at -2% biaxial strain", "wanted": "its permittivity, stiffness and piezoelectric constants", "series": ["HfO2 with 2 X on cation sites and 1 anion vacancy, in a cell of 32 formula units, as a (001) film at -2% strain: the element X changes", "Fluorite oxides with 2 Lu on cation sites and 1 anion vacancy, in a cell of 32 formula units, as a (001) film at -2% strain: the host changes", "HfO2 with 2 Lu on cation sites and 1 anion vacancy, in a cell of 32 formula units, as a (001) film: the strain changes"], "method": "Plane-wave PAW DFT in our DFT code, at 0 K, in a neutral periodic cell of 32 formula units, Hf30Lu2O63, with a smooth cutoff centred at 570 eV (510 in HSE06). Structures were searched with the learned potential PET-MAD, and relaxed on the forces of r²SCAN+rVV10. The cations are in one fixed quasi-random arrangement. Vacancies and guest anions are on the lowest sites that a search of each stress-free phase found. The search for the tetragonal phase leans against forms in which Hf and Zr lose their eighth bond, so such a form can lie lower. The film is a bulk cell with no surfaces, whose plane is held at this strain from the same composition's stress-free polar phase (positive is tensile). It can stretch and shear out of that plane. The other phases are clamped to that plane, each in the lowest of the orientations that fit it best. One that wasn't found may last in an orientation that fits less well. Values in r²SCAN, PBEsol and LDA are each relaxed again in that functional, on its own lattice. Gaps are between the last filled and the first empty level on four k-points that include Γ, after a search for lower electronic states, and HSE06's are on the r²SCAN+rVV10 structures. Optical permittivities and Born charges are by perturbation theory, on k-points that our DFT code refines. The ions' harmonic response, the stiffness and the Berry phases are by finite differences on the k-point (¼, ¼, ¼).", "definitions": "Permittivities are relative and at fixed strain, stiffnesses are at fixed field, and piezoelectric constants are the proper ones. All are those of one domain, with no part from moving walls, hopping defects or a change of phase. Axes 1, 2 and 3 are x, y and z, which lie along or near each cell's a, b and c. In the polar phase a is the long axis, and c points along the polarisation as counted from the fluorite structure. The tetragonal phase has a cell like the fluorite's, and its fourfold axis is that of its largest shift, which is usually a. d33f is along the normal of the film, with the plane across it clamped. A mean is a third of the trace. Stiffnesses are the slopes of the stress in the strained state, and C13 is that of σ3. The effective polar frequency is that at which one vibration with all the Born charges' strength would give the ions' part of the permittivity. The shifts are means along axis 3, for a field or a strain along it, and linearity is tested only there. Coordinations are Hoppe's effective ones.", "known_errors": ["Mean errors of r²SCAN+rVV10 against measurements at room temperature, with marks that were set beforehand: monoclinic and polar fluorites' static permittivity, 17% on 4 values (mark 25%); bulk yttria-stabilised zirconia's static permittivity, 21% on 4 values (mark 20%) and 44% on 1 change with doping, which misses; doped tetragonal and cubic films' static permittivity, 41% on 6 values (mark 25%), which misses; yttria-stabilised zirconia's optical permittivity, 9% on 1 value (mark 10%).", "For HfO2 and its alloys alone, the sizes were off by these amounts: static permittivity −31 to +145% (8 values).", "For ZrO2 and its alloys alone, the sizes were off by these amounts: static permittivity −11 to +27% (6 values); optical permittivity +9% (1 value).", "Laboratories differ by up to about half on these permittivities. Stiffnesses, piezoelectric constants, strained films and uncompensated vacancies weren't checked against measurements.", "Against denser k-meshes, in one or two doped cells, the semilocal permittivities, stiffnesses and e33 moved by 0.2% at most, and the shears' e by under 2%, but the one k-point splits tetragonal HfO2's two equal principal values by up to 6%.", "In 16 polar cells VASP, along our DFT code's patterns of shifts, differed on average by 2.9% in the ions' part of ε33, 3.7% in e33 and 0.6% in C33.", "In 3 doped hafnias, the standard deviation between two or three quasi-random arrangements was 0 to 2% in the monoclinic phase's mean static permittivity, 1 to 5% in the polar one's, 18 to 39% in the tetragonal one's and 7 to 43% in e33.", "In 5 doped zirconias, the standard deviation between two or three quasi-random arrangements was 0 to 1% in the monoclinic phase's mean static permittivity, 1 to 10% in the polar one's, 2 to 7% in the tetragonal one's and 3 to 32% in e33."], "phases": {"polar orthorhombic (Pca2₁)": {"mean_static_permittivity": {"r²SCAN+rVV10": 19.4, "r²SCAN": 19.9, "PBEsol": 20.6, "LDA": 19.8}, "static_permittivity_normal_to_the_film": {"r²SCAN+rVV10": 21.0, "r²SCAN": 21.4, "PBEsol": 21.8, "LDA": 20.9}, "static_permittivity_11_22_33": {"r²SCAN+rVV10": [17.2, 20.1, 21.0], "r²SCAN": [17.6, 20.6, 21.4], "PBEsol": [18.3, 21.7, 21.8], "LDA": [17.5, 20.9, 20.9]}, "mean_optical_permittivity": {"r²SCAN+rVV10": 4.69, "r²SCAN": 4.67, "PBEsol": 5.09, "LDA": 5.11}, "e33_C_per_m2": {"r²SCAN+rVV10": -0.76, "r²SCAN": -0.59, "PBEsol": -0.68, "LDA": -0.85}, "e31_C_per_m2": {"r²SCAN+rVV10": -0.68, "r²SCAN": -0.8, "PBEsol": -0.66, "LDA": -0.52}, "e32_C_per_m2": {"r²SCAN+rVV10": -1.4, "r²SCAN": -1.34, "PBEsol": -1.34, "LDA": -1.36}, "e15_C_per_m2": {"r²SCAN+rVV10": 0.01, "r²SCAN": -0.02, "PBEsol": 0.01, "LDA": 0.06}, "e24_C_per_m2": {"r²SCAN+rVV10": 0.75, "r²SCAN": 0.74, "PBEsol": 0.79, "LDA": 0.82}, "d33f_pm_per_V": {"r²SCAN+rVV10": -1.76, "r²SCAN": -1.36, "PBEsol": -1.65, "LDA": -1.97}, "C11_C22_C33_GPa": {"r²SCAN+rVV10": [458, 412, 433], "r²SCAN": [446, 413, 433], "PBEsol": [437, 393, 415], "LDA": [466, 411, 434]}, "C23_C13_C12_GPa": {"r²SCAN+rVV10": [153, 147, 204], "r²SCAN": [152, 140, 196], "PBEsol": [149, 144, 197], "LDA": [159, 160, 215]}, "C44_C55_C66_GPa": {"r²SCAN+rVV10": [96, 99, 143], "r²SCAN": [94, 95, 140], "PBEsol": [88, 93, 135], "LDA": [92, 100, 143]}, "gap_eV": {"r²SCAN+rVV10": 3.75, "r²SCAN": 3.85, "PBEsol": 3.36, "LDA": 3.29, "HSE06": 4.92}, "lattice_constants_A": {"r²SCAN+rVV10": [5.134, 4.929, 5.136], "r²SCAN": [5.149, 4.94, 5.149], "PBEsol": [5.131, 4.928, 5.136], "LDA": [5.085, 4.888, 5.094]}, "what_explains_them_in_r²SCAN+rVV10": {"angles_deg": [89.7, 89.9, 90.0], "volume_per_cation_site_A3": 32.48, "density_g_per_cm3": 10.723, "by_element": {"Lu": {"coordination": 6.3, "bond_A": 2.196, "bader_charge_e": 2.2, "mean_born_charge_e": 3.86, "shift_against_O_pm_per_MV_per_cm": 0.83, "shift_against_O_pm_per_percent_of_strain": -1.11}, "Hf": {"coordination": 6.7, "bond_A": 2.113, "bader_charge_e": 2.72, "mean_born_charge_e": 5.18, "shift_against_O_pm_per_MV_per_cm": 0.65, "shift_against_O_pm_per_percent_of_strain": -0.7}, "O": {"coordination": 3.4, "bond_A": 2.115, "bader_charge_e": -1.37, "mean_born_charge_e": -2.59}}, "mean_stress_in_the_plane_GPa": -10.1, "anions'_mean_polar_shift_A": 0.285, "vacancies'_and_guest_anions'_sites": [{"what": "anion vacancy", "bonded_sites": ["Hf", "Hf", "Lu"], "nearest_dopant_A": 2.0}], "effective_polar_frequency_per_cm": 325, "ions'_part_of_the_permittivity_33": {"linear": 16.3, "between fields of ±1 MV/cm": 16.3}, "with_the_ions_clamped": {"e33_C_per_m2": 0.63, "C33_GPa": 466}, "ions'_part_of_e33_C_per_m2": {"linear": -1.38, "between strains of ±0.5%": -1.39}}}, "tetragonal (P4₂/nmc)": {"orientation": "It has its fourfold axis in the film's plane.", "mean_static_permittivity": {"r²SCAN+rVV10": 38.3, "r²SCAN": 45.2, "PBEsol": 41.3, "LDA": 35.3}, "static_permittivity_normal_to_the_film": {"r²SCAN+rVV10": 50.3, "r²SCAN": 61.2, "PBEsol": 53.9, "LDA": 43.9}, "static_permittivity's_principal_values": {"r²SCAN+rVV10": [19.2, 41.3, 54.5], "r²SCAN": [19.2, 47.0, 69.5], "PBEsol": [20.6, 44.6, 58.7], "LDA": [20.6, 38.4, 46.9]}, "mean_optical_permittivity": {"r²SCAN+rVV10": 4.74, "r²SCAN": 4.71, "PBEsol": 5.15, "LDA": 5.18}, "gap_eV": {"r²SCAN+rVV10": 4.72, "r²SCAN": 4.78, "PBEsol": 4.15, "LDA": 4.05, "HSE06": 5.93}, "lattice_constants_A": {"r²SCAN+rVV10": [5.134, 4.929, 5.104], "r²SCAN": [5.149, 4.94, 5.118], "PBEsol": [5.131, 4.928, 5.102], "LDA": [5.085, 4.888, 5.056]}, "share_of_Hf_and_Zr_with_eight_bonds_of_those_that_vacancies_allow": {"r²SCAN+rVV10": 0.99, "r²SCAN": 0.99, "PBEsol": 0.99, "LDA": 0.99}, "what_explains_them_in_r²SCAN+rVV10": {"angles_deg": [90.5, 89.9, 90.0], "volume_per_cation_site_A3": 32.28, "density_g_per_cm3": 10.79, "by_element": {"Lu": {"coordination": 7.7, "bond_A": 2.267, "bader_charge_e": 2.23, "mean_born_charge_e": 3.94, "shift_against_O_pm_per_MV_per_cm": 1.65}, "Hf": {"coordination": 6.8, "bond_A": 2.133, "bader_charge_e": 2.73, "mean_born_charge_e": 5.27, "shift_against_O_pm_per_MV_per_cm": 1.75}, "O": {"coordination": 3.5, "bond_A": 2.14, "bader_charge_e": -1.37, "mean_born_charge_e": -2.63}}, "mean_stress_in_the_plane_GPa": -7.8, "anions'_mean_tetragonal_shift_along_a_b_c_A": [0.21, 0.0, 0.06], "vacancies'_and_guest_anions'_sites": [{"what": "anion vacancy", "bonded_sites": ["Hf", "Hf", "Hf", "Hf"], "nearest_dopant_A": 4.0}], "effective_polar_frequency_per_cm": 217, "ions'_part_of_the_permittivity_33": {"linear": 45.4, "between fields of ±1 MV/cm": 45.8}}}, "monoclinic (P2₁/c)": {"orientation": "It has its long axis (when stress-free) along the film's normal and its twofold axis in the film's plane.", "mean_static_permittivity": {"r²SCAN+rVV10": 16.2, "r²SCAN": 16.5, "PBEsol": 17.1, "LDA": 16.4}, "static_permittivity_normal_to_the_film": {"r²SCAN+rVV10": 14.3, "r²SCAN": 14.6, "PBEsol": 14.9, "LDA": 14.2}, "static_permittivity's_principal_values": {"r²SCAN+rVV10": [13.9, 17.0, 17.8], "r²SCAN": [14.1, 17.5, 18.1], "PBEsol": [14.5, 17.9, 18.8], "LDA": [13.9, 17.2, 18.1]}, "mean_optical_permittivity": {"r²SCAN+rVV10": 4.56, "r²SCAN": 4.53, "PBEsol": 4.94, "LDA": 4.97}, "gap_eV": {"r²SCAN+rVV10": 3.99, "r²SCAN": 4.09, "PBEsol": 3.59, "LDA": 3.5, "HSE06": 5.18}, "lattice_constants_A": {"r²SCAN+rVV10": [5.134, 4.929, 5.344], "r²SCAN": [5.149, 4.94, 5.375], "PBEsol": [5.131, 4.928, 5.358], "LDA": [5.085, 4.888, 5.311]}, "what_explains_them_in_r²SCAN+rVV10": {"angles_deg": [98.0, 90.0, 90.0], "volume_per_cation_site_A3": 33.47, "density_g_per_cm3": 10.406, "by_element": {"Lu": {"coordination": 6.2, "bond_A": 2.18, "bader_charge_e": 2.19, "mean_born_charge_e": 3.81, "shift_against_O_pm_per_MV_per_cm": 0.42}, "Hf": {"coordination": 6.6, "bond_A": 2.106, "bader_charge_e": 2.71, "mean_born_charge_e": 5.12, "shift_against_O_pm_per_MV_per_cm": 0.39}, "O": {"coordination": 3.4, "bond_A": 2.109, "bader_charge_e": -1.36, "mean_born_charge_e": -2.56}}, "mean_stress_in_the_plane_GPa": -9.9, "vacancies'_and_guest_anions'_sites": [{"what": "anion vacancy", "bonded_sites": ["Hf", "Hf", "Lu"], "nearest_dopant_A": 2.0}], "effective_polar_frequency_per_cm": 362, "ions'_part_of_the_permittivity_33": {"linear": 9.9, "between fields of ±1 MV/cm": 9.9}}}}, "changes": {"from": "HfO2 with Lu on 6.25% of the cation sites and compensating vacancies on 1.56% of the O sites, as a (001) film at 0% biaxial strain", "the polar phase's static permittivity normal to the film": {"r²SCAN+rVV10": -0.6, "r²SCAN": -0.8, "PBEsol": -0.7, "LDA": -0.3, "methods_agree_on_the_sign": "yes"}, "the polar phase's e33, in C/m²": {"r²SCAN+rVV10": 0.51, "r²SCAN": 0.56, "PBEsol": 0.53, "LDA": 0.49, "methods_agree_on_the_sign": "yes"}, "the polar phase's d33 with its plane clamped, in pm/V": {"r²SCAN+rVV10": 1.44, "r²SCAN": 1.52, "PBEsol": 1.52, "LDA": 1.41, "methods_agree_on_the_sign": "yes"}, "the monoclinic phase's static permittivity normal to the film, with its long axis (when stress-free) along the film's normal and its twofold axis in the film's plane": {"r²SCAN+rVV10": -0.2, "r²SCAN": -0.3, "PBEsol": -0.3, "LDA": -0.3, "methods_agree_on_the_sign": "too close to tell"}}, "r²SCAN+rVV10_structure_of_the_polar_phase": {"cell_A": [[10.267, 0.0, 0.0], [0.0, 9.857, 0.0], [0.025, 0.052, 10.271]], "fractional_positions": {"Lu": "0.9859 0.9941 0.9975; 0.7688 0.4821 0.7418", "Hf": "0.9832 0.9899 0.5020; 0.0170 0.7579 0.7515; 0.0188 0.7601 0.2505; 0.9823 0.4901 0.9996; 0.9844 0.4894 0.4975; 0.0171 0.2585 0.7506; 0.0182 0.2603 0.2498; 0.7657 0.9860 0.7479; 0.7690 0.9934 0.2533; 0.7404 0.7678 0.0171; 0.7342 0.7595 0.4979; 0.7675 0.4903 0.2512; 0.7342 0.2591 0.0023; 0.7335 0.2565 0.4981; 0.4838 0.9910 0.9961; 0.4823 0.9933 0.4965; 0.4994 0.7649 0.7407; 0.5153 0.7601 0.2487; 0.4861 0.4896 0.0029; 0.4855 0.4872 0.5024; 0.5178 0.2579 0.7517; 0.5167 0.2598 0.2499; 0.2608 0.9926 0.7496; 0.2664 0.9910 0.2480; 0.2325 0.7590 0.0003; 0.2307 0.7585 0.4983; 0.2689 0.4880 0.7510; 0.2682 0.4907 0.2514; 0.2324 0.2622 0.0035; 0.2331 0.2592 0.5000", "O": "0.8613 0.8464 0.8741; 0.8789 0.8470 0.6257; 0.8715 0.8525 0.3775; 0.8782 0.8510 0.1333; 0.9262 0.5943 0.8243; 0.8180 0.5867 0.5546; 0.9377 0.5859 0.3132; 0.8120 0.5868 0.0650; 0.8752 0.3429 0.8776; 0.8824 0.3479 0.6221; 0.8694 0.3522 0.3747; 0.8809 0.3557 0.1267; 0.9341 0.0823 0.8000; 0.8108 0.0814 0.5638; 0.9358 0.0893 0.3213; 0.8115 0.0916 0.0763; 0.6190 0.8627 0.8717; 0.6261 0.8942 0.6241; 0.6182 0.8954 0.3750; 0.6300 0.9028 0.1260; 0.5772 0.6509 0.5878; 0.6855 0.6641 0.3161; 0.5698 0.6615 0.0676; 0.6198 0.3958 0.8767; 0.6272 0.3866 0.6205; 0.6201 0.3980 0.3744; 0.6312 0.3964 0.1267; 0.6808 0.1513 0.8262; 0.5648 0.1577 0.5701; 0.6829 0.1622 0.3197; 0.5612 0.1632 0.0672; 0.3642 0.8542 0.8721; 0.3758 0.8555 0.6199; 0.3681 0.8522 0.3723; 0.3840 0.8533 0.1212; 0.4484 0.5886 0.8210; 0.3226 0.5926 0.5736; 0.4366 0.5895 0.3227; 0.3185 0.5894 0.0703; 0.3713 0.3528 0.8757; 0.3809 0.3513 0.6261; 0.3712 0.3532 0.3769; 0.3801 0.3528 0.1270; 0.4363 0.0819 0.8132; 0.3137 0.0881 0.5671; 0.4355 0.0876 0.3168; 0.3166 0.0864 0.0641; 0.1207 0.8910 0.8701; 0.1294 0.8962 0.6232; 0.1193 0.8980 0.3754; 0.1361 0.8920 0.1278; 0.1872 0.6577 0.8177; 0.0670 0.6591 0.5698; 0.1855 0.6606 0.3206; 0.0635 0.6630 0.0667; 0.1210 0.3987 0.8758; 0.1329 0.3975 0.6265; 0.1213 0.3969 0.3752; 0.1318 0.4038 0.1266; 0.1840 0.1617 0.8226; 0.0653 0.1625 0.5666; 0.1875 0.1628 0.3179; 0.0693 0.1701 0.0746"}}, "run_times": ["one phase's search with PET-MAD, and its r²SCAN+rVV10 relaxations in our DFT code, 6 runs (95 atoms): 421 to 2,477 s each on 8 vCPUs (AMD EPYC).", "one phase's r²SCAN+rVV10 relaxations in our DFT code as a clamped film, with starts and steps from PET-MAD, 3 runs (95 atoms): 196 to 1,992 s each on 8 vCPUs (Intel Xeon).", "r²SCAN+rVV10 relaxations and responses to fields and strains, for 3 phases, in our DFT code (95 atoms): 3,011 s on 16 vCPUs (AMD EPYC).", "the phases relaxed again in r²SCAN, in our DFT code, with steps from PET-MAD (95 atoms): 527 s on 8 vCPUs (Intel Xeon).", "r²SCAN relaxations and responses to fields and strains, for 3 phases, in our DFT code (95 atoms): 2,497 s on 16 vCPUs (Intel Xeon 6975P-C).", "the phases relaxed again in PBEsol, in our DFT code, with steps from PET-MAD (95 atoms): 486 s on 8 vCPUs (Intel Xeon).", "PBEsol relaxations and responses to fields and strains, for 3 phases, in our DFT code (95 atoms): 2,492 s on 16 vCPUs (AMD EPYC 9755).", "the phases relaxed again in LDA, in our DFT code, with steps from PET-MAD (95 atoms): 301 s on 8 vCPUs (AMD EPYC).", "LDA relaxations and responses to fields and strains, for 3 phases, in our DFT code (95 atoms): 1,724 s on 16 vCPUs (AMD EPYC).", "HSE06 single points in our DFT code, with a search for lower electronic states (95 atoms): 32 s on one H100."]}